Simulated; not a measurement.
{"material": "amorphous Ti₄₆Nb₃₂Ta₂₂ oxide", "nominal_atomic_percent": {"Nb": 9.79, "O": 69.42, "Ta": 6.73, "Ti": 14.07}, "how_its_cells_were_made": "The learned potential PET-MAD-S 1.6 cooled 6 melts of about 99 atoms (starting temperature 3300 to 3900 K) at 72 to 85 K/ps, with its pressure corrected to DFT's, to 45% of their starting temperature, and then to 300 K in a few ps. VASP, in r²SCAN+rVV10 without spin, then relaxed each glass's atoms and volume at 0 K. Springs kept the hot anions from pairing. So fast a quench leaves more disorder than a real glass has, and the composition may really crystallise or unmix.", "cell": "Number 2 of 6. One cell's values scatter about the glass's.", "atoms_in_the_cell": {"Nb": 10, "O": 68, "Ta": 6, "Ti": 14}, "structure": {"method": "A learned potential's quench, last relaxed in r²SCAN+rVV10 by our DFT code.", "cubic_cell_side_angstrom": 10.887, "positions_angstrom": {"Nb": [[1.82, 7.28, 8.05], [5.72, 6.59, 3.55], [6.57, 5.63, 6.42], [7.26, 10.4, 3.05], [10.54, 5.11, 6.97], [5.14, 7.78, 10.87], [10.2, 9.16, 6.44], [0.44, 9.48, 2.71], [3.32, 4.79, 2.61], [3.42, 2.46, 8.96]], "O": [[0.11, 5.9, 8.75], [5.38, 10.4, 2.47], [1.47, 4.83, 6.38], [5.32, 2.18, 1.19], [2.27, 3.57, 9.85], [0.62, 0.47, 2.89], [3.52, 0.91, 4.78], [5.61, 7.0, 5.61], [5.5, 7.37, 1.78], [9.96, 5.3, 1.3], [6.36, 5.72, 8.23], [8.86, 1.85, 0.58], [3.24, 7.94, 7.06], [2.78, 3.07, 2.03], [5.36, 5.67, 10.65], [7.54, 0.23, 8.15], [3.73, 10.54, 7.07], [0.53, 7.5, 2.29], [9.86, 7.45, 10.71], [3.16, 0.5, 1.82], [5.92, 1.36, 6.36], [8.65, 8.08, 5.8], [7.31, 4.11, 0.73], [2.68, 5.64, 8.45], [0.42, 7.25, 6.71], [9.32, 8.72, 8.18], [7.29, 10.66, 4.85], [7.02, 8.13, 3.58], [7.43, 1.23, 2.52], [1.0, 1.45, 10.87], [8.76, 10.06, 10.19], [8.25, 2.54, 5.63], [0.17, 2.93, 2.25], [10.42, 4.2, 4.99], [1.04, 8.6, 9.13], [4.56, 9.3, 4.74], [10.39, 3.73, 10.43], [7.02, 5.31, 4.36], [3.89, 6.41, 3.68], [10.55, 8.91, 4.46], [0.25, 9.66, 0.83], [6.71, 8.22, 9.96], [9.42, 6.29, 3.8], [1.66, 1.43, 8.25], [2.26, 9.37, 3.24], [6.52, 0.28, 10.82], [4.76, 3.8, 9.25], [9.37, 10.76, 6.33], [7.22, 2.71, 9.31], [5.3, 4.72, 2.5], [8.96, 9.54, 2.7], [6.25, 8.96, 7.41], [3.57, 7.24, 9.95], [1.5, 5.06, 3.43], [2.9, 5.47, 0.94], [1.26, 2.01, 5.45], [8.57, 5.23, 6.44], [9.82, 1.3, 9.03], [5.83, 2.64, 3.94], [8.36, 5.37, 9.55], [10.53, 3.54, 7.8], [3.33, 3.7, 4.52], [8.47, 3.54, 2.93], [3.5, 2.41, 7.01], [4.4, 9.47, 0.19], [1.07, 10.11, 6.46], [5.54, 4.1, 6.25], [3.95, 1.05, 9.98]], "Ta": [[6.52, 3.06, 2.2], [6.69, 4.47, 9.81], [4.74, 2.52, 5.44], [8.04, 1.04, 9.97], [2.19, 0.71, 6.53], [1.57, 1.62, 1.7]], "Ti": [[10.87, 5.94, 2.75], [7.57, 9.24, 8.63], [7.69, 0.91, 6.3], [3.54, 5.3, 10.03], [10.37, 9.03, 10.17], [9.95, 5.65, 10.25], [1.49, 3.76, 4.96], [3.76, 10.4, 3.52], [4.79, 0.33, 0.61], [9.61, 3.35, 1.33], [8.62, 4.06, 4.71], [8.82, 8.0, 4.04], [0.25, 2.37, 9.32], [4.62, 9.04, 6.53]]}}, "density": {"method": "The volume that VASP's r²SCAN+rVV10 gave after the learned potential's quench.", "known_error": "It was 4% from the measured density (root mean square) in 45 oxide glasses and dense films.", "g_per_cm3": 4.85}, "thermal_conductivity": {"method": "Calculated by the harmonic theory of Allen and Feldman, in r²SCAN+rVV10 without spin, by our plane-wave PAW DFT code. That relaxed the cell's atoms again at its volume, to 0.003 eV/Å, and found its force constants by perturbation theory, at 500 eV and Γ. They were interpolated to 4×4×4 wavevectors, with the long-ranged forces of the Born charges. A mode's diffusivity sums its couplings to the others by the heat flux, and we gave that sum's delta function a Gaussian's standard deviation of 1.2 meV, which is four spacings of the lower half of the modes. The modes have Bose–Einstein statistics, and the structure is frozen at every temperature. Anharmonicity, the long free paths of sound waves, any electrons' heat and a film's interfaces are left out.", "known_error": "It usually reads low, and it failed its check on films. For about 55 bulk oxide glasses at room temperature, it gave a median 0.8 of the measured value, and 0.65 to 1.1 for eight in ten. About a quarter of those were measured as diffusivities, which we multiplied by our own heat capacities. For 19 oxide and nitride films the median was 0.8 too, but that range was 0.5 to 1.6, and it predicted the changes between one laboratory's films no better than assuming none. In–Zn and In–Ga–Zn oxides read 0.45 to 0.75, and no oxide of Hf or Zr could be checked. Other temperatures are nearly unchecked, and the cold values can be much lower still, as Si₃N₄'s was at 100 K.", "at_300_k_w_per_m_k": 0.919, "along_x_y_and_z_at_300_k_w_per_m_k": [0.927, 0.904, 0.927], "by_temperature_w_per_m_k": {"100 K": 0.445, "150 K": 0.625, "200 K": 0.755, "250 K": 0.85, "300 K": 0.919, "400 K": 1.01, "500 K": 1.06, "600 K": 1.1}}, "dielectric_response": {"method": "Perturbation theory in r²SCAN+rVV10 by our DFT code, on a shifted 2×2×2 mesh, with the ions' part from the harmonic modes at Γ. One soft mode can dominate that part in a cell.", "known_error": "These weren't themselves checked against measurements. In 356 oxide cells both constants were a median 2% above those of a method in VASP, whose static constant erred by about 25% against measured oxides. That one was 1.6 to 1.8 times too high for five of nine films with much La or Zr, and only 0.4 to 0.6 of the four highest measured constants, those of Nb₂O₅, SrTa₂O₆, LaLuO₃ and a bismuth borate.", "electronic_dielectric_constant": 4.92, "static_dielectric_constant": 27.5, "mean_born_charges_e": {"Nb": 6.38, "O": -2.65, "Ta": 6.89, "Ti": 5.37}}, "run_times": ["r²SCAN+rVV10 relaxation, perturbation theory with a field and Allen–Feldman sums in our DFT code (98 atoms): 629 s on 16 vCPUs (AMD EPYC)."]}